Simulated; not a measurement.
{"formula": "Cs2NpO2S2", "space_group": "C2/m", "property": "electric field gradients and quadrupole couplings", "method": {"name": "r²SCAN+rVV10", "program": "dft", "known_error": "In our tests on 74 crystals, none a known magnet or with a U, 83 quadrupole couplings lay typically 10% from the measured ones, but small ones can be far off, and in four salts with nearly degenerate d orbitals Fe's Mössbauer splittings were mostly 1.6 to 3 times too large."}, "notes": ["The gradients are for atoms at rest. Vzz is the tensor's principal value of largest size. A coupling is the size of eQVzz/h, for the isotope's tabulated quadrupole moment Q (Stone, IAEA, INDC(NDS)-0833, 2021).", "Spin–orbit coupling is left out, which can move the gradients at and beside Np. In our tests it moved some heavy elements' by next to nothing, and Bi's in Bi₂Se₃ by over half.", "The gradients are those of the magnetic state, whose order, uneven filling of the orbitals or slight distortion can give a site a gradient or an asymmetry that the structure's symmetry forbids. Where it makes a site's atoms differ, the largest is given. An NQR line leaves out the hyperfine field of that order, which would split it.", "The remaining notes are on the crystal's structure and ground state.", "A partly filled 5f shell has several states in r²SCAN, and a calculation can end in one that is up to 0.1 eV per atom above the lowest, with another gap and another ranking of the magnetic orders.", "The ground state's moments on neptunium are the spins alone, without the orbital moments that spin–orbit coupling brings. The real moments on neptunium, and their order, may be quite different, or they may vanish.", "r²SCAN puts the filled 5f levels of neptunium too high and the empty ones too low, so the real gap may be much wider than r²SCAN's.", "With spin–orbit coupling a gap in r²SCAN+rVV10 is usually too narrow, so it needn't be nearer the real one than the gap without.", "r²SCAN+rVV10 can choose the wrong magnetic order, or give one to a crystal that really has none."], "structure": {"cell": {"a": 13.367, "b": 4.102, "c": 7.796, "beta": 118.85}, "sites": [["Cs", "4i", 0.1753, 0, 0.6882], ["Np", "2a", 0, 0, 0], ["O", "4i", 0.1487, 0, 0.0609], ["S", "4i", 0.4599, 0, 0.7472]], "relaxed_in": "r²SCAN+rVV10", "starting_structure": "a calculated one from the Alexandria database"}, "values": {"sites": {"Cs": {"Vzz_1e21_V_per_m2": 4.63, "asymmetry": 0.49, "isotope": "133Cs", "quadrupole_coupling_size_MHz": 0.384, "highest_NQR_line_MHz": 0.08}, "Np": {"Vzz_1e21_V_per_m2": null}, "O": {"Vzz_1e21_V_per_m2": 2.13, "asymmetry": 0.35, "Vzz_axis": "towards a neighbouring Np", "isotope": "17O", "quadrupole_coupling_size_MHz": 1.32, "highest_NQR_line_MHz": 0.386}, "S": {"Vzz_1e21_V_per_m2": -5.92, "asymmetry": 0.04, "isotope": "33S", "quadrupole_coupling_size_MHz": 9.94, "highest_NQR_line_MHz": 4.97}}}, "ground_state": {"method": "r²SCAN+rVV10", "program": "dft", "energy_above_hull_meV_per_atom": 47, "magnetic_order": "antiferromagnetic"}, "notes_on_the_results": {"notes": ["In 10²¹ V/m², Vzz comes out as +51.5 (asymmetry 0.80) at Np. That isn't given as a value, since the f shell may be partly filled, and this calculation can't be relied on for which of its orbitals are filled.", "By Löwdin's projections, O's p orbital along the axis of Vzz holds 1.44 electrons, and the two across it 1.54 each on average. These counts move charge from anions to cations, so they compare only between sites with like neighbours, and to about 0.03 electron. In our tests an imbalance of under 0.2 electron followed the gradient poorly."]}, "run_times": {"this_property": ["r²SCAN+rVV10 single point with electric field gradients (14 atoms, 144 k-points, spin-polarised): 2.1 min on 16 vCPUs (Intel Xeon).", "r²SCAN+rVV10 single point (14 atoms, 144 k-points, spin-polarised): 2.2 min on 16 vCPUs (Intel Xeon).", "Together these used 70 vCPU-minutes."]}}